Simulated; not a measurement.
{"property": "adsorption energy", "adsorbate": "HCHO", "adsorbate_name": "formaldehyde", "adsorbate_formula": "CH2O", "surface": "bare W(110)", "series": ["Adsorption of aldehydes and ketones on bare W(110), changing the groups on the carbonyl", "Adsorption of HCHO on the close-packed faces of bare metals, changing the metal", "Adsorption of HCHO on the metals, nitrides and oxides that meet in selective deposition, changing the surface"], "definition": "The energy of the slab with one adsorbate, less those of the relaxed clean slab and the free adsorbate, so that a negative one means binding. It has no zero-point, thermal or spin–orbit term.", "method": "Plane-wave PAW DFT, with a dipole correction and Gaussian smearing of 0.2 eV, extrapolated to none. r²SCAN+rVV10 relaxed the slabs at a cutoff of 570 eV with a Γ-centred 3×3 mesh. rev-vdW-DF2, vdW-DF2 and RPBE each relaxed the lowest structure and its references again, with no search of its own (so a looser form may be lower in it) and with the slab scaled to its own lattice, at 510 eV (570 for vdW-DF2). The free adsorbate is in a box, at Γ with 0.01 eV of smearing. The DFT code's cutoffs are the middle of a smooth edge, and its single points have its search for lower electronic states. The slab's runs have no spin.", "slab": "The slab was cut from the bulk crystal, with 4 atomic layers. The lowest 2 are held at the bulk's places. Its cell has 64 W, and one adsorbate on one side, which is 0.88 per nm².", "search": "The learned potential PET-MAD with D3 and another learned potential proposed poses from 208 starts and 48 further moves. DFT took a few steps in 10 trials, and went on to relax 2. The search was for the whole molecule, and didn't look for its reactions, whose products may lie much lower. Starts were put in contact, so a barrier may lie between the gas and a structure here.", "known_errors": "Against 16 measured energies of NH₃ and small organic molecules on Cu, Ag, Au and Pt, r²SCAN+rVV10 failed our check. It missed them by 0.22 eV on average (31% of their mean), always binding too strongly, and changes between like cases by 0.22 eV (42%). The other methods' errors in the energies were 11% in rev-vdW-DF2, 34% in vdW-DF2 and 55% in RPBE (4 cases). Against the RPA on its own structures, on Cu, Ru, Mo and TiN, r²SCAN+rVV10 bound molecules more strongly by 0.42 eV on average (44%, in 38 cases), and atoms and radicals by 0.45 eV (12%, in 17). rev-vdW-DF2 did so by 21% and 13%. In 70 random cases, two searches that were at least as thorough as this one differed by over 0.05 eV in five (by up to 1.2 eV, or about 50%), and in a sixth only one of them found a minimum with the molecule whole. So a lower structure is missed in a few per cent or more. In 25 cases, 1.3 to 2 times the area moved the energy by 0.02 eV on average (1%), and 0.19 at most. On ten metallic faces two more held layers moved CO's and O's energies by 0.06 eV on average (2%), and by 0.13 at most.", "adsorption_energy_eV": {"r²SCAN+rVV10": -2.83, "rev-vdW-DF2": -2.47, "vdW-DF2": -1.7, "RPBE": -1.71}, "agreement": "The 4 functionals agree on the sign. They span 1.13 eV, or 40% of r²SCAN+rVV10's value.", "log10_of_the_desorption_rate_per_s": {"about": "Only an estimate, which takes the binding energy for the barrier. Its prefactor of 1e15 per second is assumed, and could be off by two or three powers of ten. Each 0.1 eV of error in the energy is about another, and r²SCAN+rVV10 mostly binds too strongly, so the true rate is probably higher, and may lie outside the range. A reaction may come first.", "150 °C": {"r²SCAN+rVV10": -19, "range_over_the_functionals": [-19, -5]}, "300 °C": {"r²SCAN+rVV10": -10, "range_over_the_functionals": [-10, 0]}}, "in_r²SCAN+rVV10": {"geometry": {"about": "A bond here is a distance within 0.4 Å of the sum of two covalent radii, or 0.3 Å with H.", "binding": "Its O is bonded to 2 W of the surface; its C is bonded to 2 W of the surface; 1 of its H is bonded to 1 W of the surface.", "bonds_to_the_surface": {"adsorbate O (which had bonds to 1 C) to surface W": {"ang": [2.06, 2.22], "bond_index_ICOBI": [0.46, 0.35]}, "adsorbate C (which had bonds to 2 H and 1 O) to surface W": {"ang": [2.25, 2.42], "bond_index_ICOBI": [0.37, 0.36]}, "adsorbate H (which had bonds to 1 C) to surface W": {"ang": [2.07], "bond_index_ICOBI": [0.08]}}, "height_of_its_lowest_O_over_the_outermost_W_ang": 1.62, "its_most_changed_bonds_free_and_adsorbed_ang": {"C–O": [[1.198, 1.45]], "C–H": [[1.109, 1.149], [1.109, 1.095]]}, "angles_free_and_adsorbed_deg": {"at its bonded C": [[116.0, 122.0, 122.0], [102.9, 105.7, 110.4]]}, "largest_move_in_the_slab_but_for_H_ang": {"W": 0.1}, "shortest_distance_to_its_periodic_images_ang": 9.22}, "parts_of_the_energy_eV": {"straining_the_slab": 0.18, "straining_the_adsorbate": 2.84, "joining_the_two_in_those_shapes": -5.85}, "rVV10's_term_within_the_whole_eV": -0.27, "bader_charges_e": {"net_on_the_adsorbate's_atoms": -1.09, "at_its_closest_bonds_before_and_after": {"adsorbate O (which had bonds to 1 C)": [-1.14, -1.11], "adsorbate C (which had bonds to 2 H and 1 O)": [1.1, -0.06], "adsorbate H (which had bonds to 1 C)": [0.02, -0.01], "surface W": [-0.06, 0.31]}}, "dipole_of_the_free_adsorbate_debye": 2.3, "work_function_clean_and_covered_eV": [4.99, 4.71], "d_band_centre_of_the_clean_site_from_the_fermi_level_eV": {"W": 0.0}, "vibrations": {"about": "Harmonic and unscaled. The slab is fixed. Modes against the surface are rough, and those under 100 cm⁻¹ aren't listed.", "free_per_cm": [2906, 2856, 1813, 1530, 1265, 1194], "adsorbed_per_cm": [3038, 2444, 1397, 1185, 1104, 827, 523, 481, 438, 350, 232, 187], "change_of_zero_point_energy_on_adsorption_eV": 0.04}, "structure": {"about": "In Å, from the slab's nearest atom, with z along the outward normal.", "cell_ang": [[10.951, 0.0, 0.0], [-3.65, 10.325, 0.0], [0.0, 0.0, 24.0]], "adsorbate": ["C 1.46 1.33 1.66", "O 0.01 1.31 1.59", "H 1.74 2.39 1.99", "H 1.80 0.71 2.50"], "nearest_atoms_of_the_slab": ["W 0.00 0.00 0.00", "W 1.94 2.71 -0.05", "W -0.88 2.62 0.04", "W 2.74 0.09 0.02", "W -2.74 0.03 -0.07", "W 4.63 2.65 -0.06", "W 0.95 5.23 -0.04", "W 0.95 1.35 -2.19", "W 3.70 5.24 -0.05", "W -3.58 2.61 -0.04"]}}, "as_the_other_functionals_relaxed_it": {"rev-vdW-DF2": {"lattice_longer_by_percent": 0.3, "bond_from_its_O_to_W_ang": 2.08}, "vdW-DF2": {"lattice_longer_by_percent": 2.7, "binding": "Its O is bonded to 2 W of the surface; its C is bonded to 2 W of the surface.", "bond_from_its_O_to_W_ang": 2.13}, "RPBE": {"lattice_longer_by_percent": 1.1, "bond_from_its_O_to_W_ang": 2.09}}, "orbital_levels_from_the_vacuum_eV": {"about": "An empty level within 1.2 eV of the vacuum is left out.", "r²SCAN+rVV10": {"free_adsorbate": {"highest_filled": -6.51, "lowest_empty": -2.29}}}, "runs_below": "They are those on the slab with its adsorbate, and any that ran out of memory. The references' had like inputs, and are left out with their warnings. The first steps were stopped after six on purpose, which the DFT code can call a failure.", "run_times": ["relaxations with a learned potential, and not DFT (68 atoms): 24 s on one shared H100.", "search for poses with the learned potential PET-MAD-S 1.6.0 and D3 (68 atoms): 393 s on 16 vCPUs (AMD EPYC).", "r²SCAN+rVV10 first steps from several poses in the DFT code, 3 runs (68 atoms): 699 to 1,365 s each on 8 vCPUs (AMD EPYC).", "r²SCAN+rVV10 relaxation, 2 runs (68 atoms): 429 to 441 s each on 8 vCPUs (AMD EPYC).", "r²SCAN+rVV10 forces at displaced structures, for vibrations, in the DFT code (68 atoms): 2,228 s on 8 vCPUs (AMD EPYC).", "r²SCAN+rVV10 single point (68 atoms): 595 s on 8 vCPUs (AMD EPYC).", "rev-vdW-DF2 relaxation (68 atoms): 209 s on 8 vCPUs (AMD EPYC).", "rev-vdW-DF2 single point (68 atoms): 135 s on 8 vCPUs (Intel Xeon).", "vdW-DF2 relaxation (68 atoms): 319 s on 8 vCPUs (AMD EPYC).", "vdW-DF2 single point (68 atoms): 118 s on 8 vCPUs (AMD EPYC).", "RPBE relaxation (68 atoms): 132 s on 8 vCPUs (AMD EPYC).", "RPBE single point (68 atoms): 160 s on 8 vCPUs (Intel Xeon)."]}